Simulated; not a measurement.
{"formula": "BaSe2O5", "space_group": "C2/c", "property": "band gap", "method": {"name": "HSE06, without phonons or spin–orbit coupling, but for the values that name the coupling", "program": "dft", "known_error": "In our tests on crystals other than halides to which it gave 4 to 6 eV, HSE06 missed 14 measured band gaps by 0.4 eV on average, nearly always too narrow, and 28 edges of absorption by as much, either way."}, "notes": ["HSE06's band edges were sought on its k-mesh, at points where the ground state's bands lie at or near their edges, and where its own levels pointed to a narrower gap. So a place that symmetry doesn't fix is usually taken from those bands, and is only rough.", "Coordinates of k are in the reciprocal axes of the conventional cell."], "caution": "The crystal's structure or ground state is in some doubt; see the notes after the results.", "values": {"band_gap_eV": 4.33, "gap_type": "indirect", "valence_top_at": "near k = (0, 0.58, 0)", "conduction_bottom_at": "near k = (0, 0.3, 0)", "least_direct_gap_eV": 4.47, "least_direct_gap_at": "near k = (0, 0.36, 0)", "band_gap_with_spin_orbit_eV": 4.33}, "structure": {"cell": {"a": 15.068, "b": 4.818, "c": 9.208, "beta": 129.17}, "sites": [["Ba", "4a", 0, 0, 0], ["Se", "8f", 0.1468, 0.4893, 0.3687], ["O", "4e", 0, 0.635, 0.25], ["O", "8f", 0.1279, 0.1516, 0.386], ["O", "8f", 0.1386, 0.5026, 0.1802]], "relaxed_in": "r²SCAN+rVV10", "starting_structure": "a calculated one from the Open Quantum Materials Database"}, "ground_state": {"method": "r²SCAN+rVV10", "program": "dft", "energy_above_hull_meV_per_atom": 50, "band_gap_eV": 3.42, "magnetic_order": "none"}, "notes_on_the_results": {"notes": ["Spin–orbit coupling doesn't change the gap in r²SCAN on this structure, and so is taken not to change HSE06's.", "The remaining notes are on the crystal's structure and ground state.", "The crystal lies 50 meV per atom above another structure of this formula, one from the Materials Project in space group P2_1/c."]}, "run_times": {"this_property": ["HSE06 single point with band energies (16 atoms, 24 k-points, bands at 9 k-points): 21 s on 16 vCPUs (AMD EPYC).", "r²SCAN single point (16 atoms, 45 k-points): 12 s on 4 vCPUs (AMD EPYC).", "r²SCAN single point (16 atoms, 160 k-points): 9 s on 16 vCPUs (AMD EPYC).", "r²SCAN single point with band energies, 2 runs (16 atoms, 45 k-points): 10 s (bands at 66 k-points) and 11 s (bands at 102 k-points) on 16 vCPUs (AMD EPYC).", "r²SCAN single point with band energies (16 atoms, 45 k-points, bands at 17 k-points): 14 s on 4 vCPUs (AMD EPYC).", "r²SCAN+SOC single point with band energies (16 atoms, 45 k-points, with a search for the band edges over many further k-points): 16 s on 16 vCPUs (AMD EPYC).", "Together these used 20 vCPU-minutes.", "Of these, the runs added for a study of the band edges with spin–orbit coupling (methods run: r²SCAN, r²SCAN+SOC) used 14 vCPU-minutes.", "A calculation may also rest on runs that weren't added for it."]}}